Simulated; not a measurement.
{"series": "Competing phases: rutile TiO₂ with 2 Zn for Ti and 4 M for Ti in 12 formula units, in the lowest arrangement found, stress-free", "what_changes": "M", "about": "These values are gathered from the members' own records, and the series may have further members that aren't given here. A pair of members is compared in the methods that have both. The methods disagree on it if two put it in opposite orders, each by more than any stated margin, and it's otherwise too close to tell if one is within that margin. Signs are counted likewise. A percentage is null where the mean size is within the margin. Agreement between methods doesn't show that they're right.", "quantities": [{"quantity": "the anatase phase's energy over the rutile one's, in meV per formula unit", "methods_and_checks": ["DFT in VASP at 0 K, in small ordered cells, from structures that the learned potential PET-MAD proposed. Each functional has its own relaxations, but for HSE06, which is on the r²SCAN+rVV10 structures. Of the checks against measurements that bear on such cells, r²SCAN+rVV10 passed none and missed 1, as the members' records say. A doped cell is one arrangement in one shape of cell, either of which can decide the sign of a change. Every method here puts undoped anatase, brookite and α-PbO₂-type TiO₂ below rutile, though all three are measured to lie above it."], "members": [{"member": "Sb", "note": "As the cell repeats, its added Sb and Zn atoms form an endless network of sites under 4.7 Å apart.", "r²SCAN+rVV10": 128.2, "PBEsol": 62.7, "LDA": 103.9}, {"member": "Ta", "note": "As the cell repeats, its added Ta and Zn atoms form an endless network of sites under 4.7 Å apart.", "r²SCAN+rVV10": 39.5, "PBEsol": -22.3, "LDA": 9.0, "HSE06": -57.6}]}, {"quantity": "the α-PbO₂-type phase's energy over the rutile one's, in meV per formula unit", "methods_and_checks": ["DFT in VASP at 0 K, in small ordered cells, from structures that the learned potential PET-MAD proposed. Each functional has its own relaxations, but for HSE06, which is on the r²SCAN+rVV10 structures. Of the checks against measurements that bear on such cells, r²SCAN+rVV10 passed none and missed 1, as the members' records say. A doped cell is one arrangement in one shape of cell, either of which can decide the sign of a change. Every method here puts undoped anatase, brookite and α-PbO₂-type TiO₂ below rutile, though all three are measured to lie above it."], "members": [{"member": "Sb", "note": "As the cell repeats, its added Sb and Zn atoms form an endless network of sites under 4.7 Å apart.", "r²SCAN+rVV10": -2.1, "PBEsol": 2.0, "LDA": -3.2}, {"member": "Ta", "note": "As the cell repeats, its added Ta and Zn atoms form an endless network of sites under 4.7 Å apart.", "r²SCAN+rVV10": -19.6, "PBEsol": -14.4, "LDA": -20.7, "HSE06": -6.5}]}]}